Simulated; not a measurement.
{"material": "amorphous SiO₂/largely crystalline HfO₂ with an oxide layer of 75% Ga and 25% Al", "family": "dipole layers between amorphous silica and largely crystalline hafnia", "design": {"dopant": "Al", "codopant": "Ga", "share": 75}, "added_cations_1e14_per_cm2": {"Al": 1.81, "Ga": 5.44}, "method": "Learned potentials made this structure. NEP89 quenched the two films, and PET-MAD relaxed them, and then, with every mass set to 25 u, melted the middle of the stack at 5000 K, held it at 3200 K for 4.5 ps, cooled it to 1400 K in 9 ps and then to 100 K, and relaxed it. r²SCAN at 500 eV (PAW, Γ point, dipole correction) then relaxed it for up to 12 steps, towards 0.12 eV/Å. Atoms tagged 0 stayed where the potentials put them, and those tagged 2 moved as one body. The undoped stacks' and crystalline oxides' values were calculated beforehand in the DFT code, with the same PAW files. A threshold shift is the vacuum step of a blank, which is the same stack with a layer of HfO₂, less this stack's.", "check_against_measurements": "This method missed its check: for six elements, differences between mean shifts were 0.32 V off, where 0.25 was allowed and predicting no change gives 0.44. That supports a large change's direction, and not its size. The other quantities are unchecked. Measured with Al alone, in other stacks: +40 mV for each 10¹⁴/cm² (Suarez-Segovia et al., IEEE Electron Device Letters), and +0.12 V for 0.56 nm of its oxide (Zheng et al., IEEE Transactions on Electron Devices, 2022). No measured shift was compared for Ga.", "limits": "There is no silicon channel, gate metal or fixed charge, and the layer was put at the interface by hand. The potentials have no explicit long-range electrostatics. PET-MAD's energies favour large dipoles more than r²SCAN's do, so it probably exaggerates differences between layers. The slab's free faces can set its gap. The melt's height is fixed by an assumed volume for each oxide, which the added thickness mostly repeats.", "note": "This is one small glass. Its step scatters from glass to glass by 0.6 to 1.2 V, depending on the layer, so only the mean of many is a prediction. A state's shares are as the DFT code divides it among the atoms, and another division would give other shares.", "zero_of_the_shifts": "The blank only adds HfO₂ to HfO₂, which should shift nothing, yet its vacuum step lies 0.26 ± 0.05 V from that of the stack with no layer, for an unknown cause. So the zero of these shifts is unsure by about that much, and those from the blank were mostly more negative than the measured ones.", "threshold_shift_of_all_cells_V": {"mean": 0.098, "standard_error": 0.073, "cells": 128, "mean_from_the_stack_with_no_layer": 0.363}, "r2SCAN": {"vacuum_step_hafnia_less_silica_eV": -2.038, "slab_gap_eV": 3.837, "highest_filled_state_shares": {"O": 0.95, "Si": 0.02, "Hf": 0.0, "Ga": 0.01, "Al": 0.01}, "lowest_empty_state_shares": {"O": 0.49, "Si": 0.01, "Hf": 0.16, "Ga": 0.33, "Al": 0.01}, "threshold_shift_V": 0.545, "largest_force_left_eV_per_angstrom": 0.062, "dopants": {"Al": {"effective_coordination_number": 3.86, "oxygen_bond_angstrom": 1.736, "share_of_its_oxygens_on_Si": 0.43, "share_of_its_oxygens_on_Hf": 0.43}, "Ga": {"effective_coordination_number": 4.01, "oxygen_bond_angstrom": 1.865, "share_of_its_oxygens_on_Si": 0.33, "share_of_its_oxygens_on_Hf": 0.71}}, "Si_O_Si_bridges": 42, "oxygens_on_one_Si": 12, "O_O_bonds": 0}, "HSE06_on_that_structure": {"vacuum_step_hafnia_less_silica_eV": -2.161, "slab_gap_eV": 5.035}, "structure_from_the_learned_potentials": {"cell_angstrom": [10.5, 10.5, 29.0], "elements": "O Si Si O O Si Si O O Si O O Si O O O O O Si O O O O O O O O O Si O O Si O O O Si Si O O O Si O O O Si O O Si O O Si Si Si O Si O O O O Si O O Si Si Si O Si Si O O O O Hf Hf O Hf Hf O O O Hf Hf O O O O O O O O O O Hf O O O Hf Hf Hf O O O O O O Hf O Hf O O O O O O O O O Hf Hf Hf O O O Hf O O O Hf O O Hf Hf Hf O O Hf O O Hf O O Hf O Hf O O O O O Ga Ga Ga O O Ga O O O O Al Ga Al O Ga", "tags": "10001011111010010011000010101010111011110000100001011100011010100010011012111211221212221212222112122111222112121122222121111112121121222211112211111111111111111111", "positions_angstrom": [[10.184, 0.12, 10.15], [2.773, 7.508, 6.323], [5.548, 6.995, 7.127], [3.584, 1.217, 8.068], [4.993, 2.245, 10.083], [3.217, 6.475, 8.834], [10.204, 5.015, 10.824], [2.288, 5.22, 12.849], [4.883, 10.136, 9.844], [6.22, 9.847, 10.754], [7.649, 2.585, 9.485], [2.497, 7.604, 7.923], [1.536, 3.822, 12.578], [8.548, 8.969, 6.165], [0.393, 4.509, 6.902], [0.95, 0.778, 12.381], [6.854, 7.806, 7.639], [10.115, 5.268, 9.265], [4.076, 1.009, 9.584], [2.314, 9.238, 15.528], [9.142, 8.653, 8.736], [6.147, 5.694, 6.366], [2.276, 0.732, 5.936], [8.913, 0.657, 7.702], [0.931, 3.996, 11.073], [10.33, 0.14, 5.558], [2.775, 0.983, 10.545], [8.212, 4.478, 7.609], [2.493, 1.144, 12.119], [4.796, 1.503, 5.786], [8.905, 4.254, 11.377], [2.027, 4.667, 6.856], [3.099, 6.461, 10.466], [8.957, 1.063, 12.452], [6.187, 0.024, 12.201], [0.05, 9.358, 9.156], [6.149, 3.275, 9.671], [6.303, 8.259, 11.025], [10.067, 9.046, 12.236], [0.836, 8.153, 17.596], [6.69, 4.342, 7.066], [7.545, 0.778, 5.442], [4.416, 7.71, 6.171], [2.776, 3.269, 6.446], [10.095, 0.134, 11.786], [5.593, 3.934, 8.208], [2.401, 5.958, 5.888], [9.656, 5.201, 7.717], [9.346, 6.672, 7.106], [6.343, 4.208, 10.996], [8.824, 0.057, 6.17], [2.939, 6.497, 12.095], [0.531, 7.894, 11.609], [0.876, 8.32, 10.074], [1.202, 10.078, 6.263], [2.55, 5.073, 8.344], [4.798, 6.534, 8.488], [7.662, 4.174, 17.449], [4.363, 6.584, 12.877], [6.364, 1.635, 6.199], [10.341, 6.432, 11.597], [6.475, 1.238, 7.781], [7.496, 4.586, 12.104], [3.366, 1.736, 6.553], [7.773, 1.135, 8.765], [0.888, 9.844, 7.854], [1.153, 9.388, 16.589], [8.456, 7.984, 7.431], [6.737, 3.186, 5.954], [1.948, 7.76, 12.396], [7.446, 10.488, 9.869], [1.851, 8.677, 5.67], [4.663, 3.384, 19.488], [4.567, 2.214, 23.132], [8.759, 2.11, 15.242], [8.205, 3.079, 19.292], [0.916, 9.073, 19.436], [2.816, 1.065, 23.556], [2.064, 3.084, 17.829], [6.28, 7.424, 19.468], [2.814, 10.131, 22.029], [6.319, 10.129, 22.027], [8.034, 1.459, 17.884], [4.567, 3.466, 21.55], [7.571, 9.464, 17.496], [6.319, 8.757, 23.497], [9.817, 8.756, 23.508], [8.078, 8.718, 21.546], [4.94, 9.572, 17.646], [2.815, 6.318, 23.558], [6.373, 9.93, 19.887], [4.567, 0.742, 21.741], [9.814, 4.876, 22.033], [8.066, 5.994, 21.738], [6.318, 1.064, 23.555], [4.165, 1.556, 18.671], [8.094, 8.532, 19.405], [4.566, 7.464, 23.129], [2.894, 5.622, 17.691], [1.059, 8.718, 21.546], [8.069, 3.468, 21.549], [9.704, 10.001, 19.829], [2.831, 9.7, 19.946], [6.387, 2.175, 19.691], [1.066, 0.745, 21.74], [2.813, 4.877, 22.036], [4.565, 5.991, 21.742], [0.93, 3.645, 19.381], [4.687, 4.653, 17.934], [6.318, 3.506, 23.503], [10.026, 2.296, 19.304], [8.069, 0.745, 21.737], [10.3, 9.913, 15.895], [3.335, 7.176, 18.803], [1.066, 3.467, 21.553], [2.812, 8.757, 23.497], [6.316, 6.316, 23.556], [8.069, 2.212, 23.131], [6.316, 4.878, 22.032], [6.512, 5.818, 18.188], [4.568, 8.716, 21.546], [5.341, 4.356, 15.117], [3.37, 0.232, 13.077], [6.115, 0.754, 18.298], [5.852, 2.145, 16.675], [5.655, 6.9, 16.756], [9.611, 4.733, 19.82], [8.068, 7.464, 23.128], [7.766, 3.708, 13.504], [9.812, 3.504, 23.507], [7.129, 3.308, 15.573], [8.677, 0.363, 16.281], [1.063, 7.465, 23.13], [2.865, 4.443, 19.919], [9.813, 6.312, 23.558], [9.817, 10.126, 22.031], [9.816, 1.061, 23.558], [1.064, 5.993, 21.742], [4.53, 8.598, 19.417], [6.376, 4.65, 19.89], [5.921, 2.015, 14.199], [6.108, 8.759, 16.081], [2.816, 3.507, 23.508], [1.066, 2.211, 23.135], [7.418, 10.083, 14.957], [2.698, 2.691, 12.605], [3.17, 6.051, 15.839], [9.984, 7.584, 19.794], [4.98, 9.97, 14.93], [2.701, 1.424, 17.539], [4.743, 6.158, 14.93], [4.556, 2.596, 15.285], [3.17, 1.462, 15.694], [0.333, 3.484, 13.593], [9.296, 2.563, 13.417], [0.884, 5.317, 18.064], [1.526, 0.025, 17.766], [6.009, 7.519, 14.429], [7.32, 6.072, 12.575], [3.307, 10.387, 14.745], [6.071, 7.348, 12.544], [6.164, 0.329, 13.855], [8.309, 6.838, 18.043], [9.921, 6.207, 18.635]]}, "structure_after_r2SCAN": {"cell_angstrom": [10.5, 10.5, 29.0], "elements": "O Si Si O O Si Si O O Si O O Si O O O O O Si O O O O O O O O O Si O O Si O O O Si Si O O O Si O O O Si O O Si O O Si Si Si O Si O O O O Si O O Si Si Si O Si Si O O O O Hf Hf O Hf Hf O O O Hf Hf O O O O O O O O O O Hf O O O Hf Hf Hf O O O O O O Hf O Hf O O O O O O O O O Hf Hf Hf O O O Hf O O O Hf O O Hf Hf Hf O O Hf O O Hf O O Hf O Hf O O O O O Ga Ga Ga O O Ga O O O O Al Ga Al O Ga", "tags": "10001011111010010011000010101010111011110000100001011100011010100010011012111211221212221212222112122111222112121122222121111112121121222211112211111111111111111111", "positions_angstrom": [[10.194, 0.134, 10.138], [2.773, 7.508, 6.323], [5.548, 6.995, 7.127], [3.584, 1.217, 8.068], [5.018, 2.251, 10.102], [3.217, 6.475, 8.834], [10.266, 5.041, 10.816], [2.394, 5.267, 12.859], [4.835, 10.156, 9.816], [6.205, 9.784, 10.624], [7.659, 2.579, 9.489], [2.497, 7.604, 7.923], [1.613, 3.894, 12.569], [8.548, 8.969, 6.165], [0.393, 4.509, 6.902], [0.954, 0.864, 12.359], [6.854, 7.806, 7.639], [10.115, 5.268, 9.265], [4.066, 1.049, 9.576], [2.433, 9.323, 15.359], [9.142, 8.653, 8.736], [6.147, 5.694, 6.366], [2.276, 0.732, 5.936], [8.913, 0.657, 7.702], [1.027, 4.063, 11.059], [10.33, 0.14, 5.558], [2.728, 1.096, 10.476], [8.212, 4.478, 7.609], [2.494, 1.207, 12.054], [4.796, 1.503, 5.786], [8.988, 4.223, 11.365], [2.027, 4.667, 6.856], [3.083, 6.482, 10.455], [8.967, 1.142, 12.395], [6.242, -0.159, 12.119], [0.05, 9.358, 9.156], [6.162, 3.281, 9.659], [6.274, 8.185, 10.766], [10.104, 9.098, 12.245], [0.843, 8.324, 17.356], [6.69, 4.342, 7.066], [7.545, 0.778, 5.442], [4.416, 7.71, 6.171], [2.776, 3.269, 6.446], [10.11, 0.182, 11.77], [5.593, 3.934, 8.208], [2.401, 5.958, 5.888], [9.656, 5.201, 7.717], [9.346, 6.672, 7.106], [6.39, 4.25, 10.951], [8.824, 0.057, 6.17], [2.981, 6.556, 12.075], [0.553, 7.927, 11.618], [0.884, 8.333, 10.079], [1.202, 10.078, 6.263], [2.55, 5.073, 8.344], [4.798, 6.534, 8.488], [7.696, 4.368, 17.244], [4.44, 6.681, 12.777], [6.364, 1.635, 6.199], [10.378, 6.452, 11.606], [6.475, 1.238, 7.781], [7.558, 4.669, 12.016], [3.366, 1.736, 6.553], [7.773, 1.135, 8.765], [0.888, 9.844, 7.854], [1.22, 9.536, 16.346], [8.456, 7.984, 7.431], [6.737, 3.186, 5.954], [1.973, 7.798, 12.398], [7.444, 10.464, 9.816], [1.851, 8.677, 5.67], [4.689, 3.554, 19.241], [4.605, 2.412, 22.877], [8.824, 2.249, 15.103], [8.234, 3.27, 19.058], [0.954, 9.261, 19.183], [2.854, 1.264, 23.301], [2.105, 3.265, 17.563], [6.316, 7.608, 19.239], [2.852, 10.33, 21.774], [6.357, 10.328, 21.772], [8.045, 1.677, 17.622], [4.604, 3.665, 21.295], [7.667, 9.64, 17.305], [6.357, 8.956, 23.242], [9.855, 8.955, 23.253], [8.116, 8.917, 21.29], [5.022, 9.727, 17.418], [2.852, 6.517, 23.302], [6.411, 10.122, 19.65], [4.605, 0.941, 21.486], [9.852, 5.075, 21.778], [8.104, 6.193, 21.482], [6.356, 1.264, 23.3], [4.184, 1.724, 18.447], [8.132, 8.707, 19.171], [4.604, 7.663, 22.874], [2.934, 5.788, 17.441], [1.096, 8.917, 21.29], [8.107, 3.667, 21.293], [9.746, 10.197, 19.57], [2.87, 9.886, 19.697], [6.413, 2.366, 19.444], [1.104, 0.944, 21.485], [2.851, 5.076, 21.78], [4.603, 6.19, 21.487], [0.964, 3.84, 19.108], [4.726, 4.827, 17.703], [6.356, 3.705, 23.248], [10.06, 2.496, 19.062], [8.107, 0.944, 21.482], [10.409, 10.092, 15.604], [3.374, 7.359, 18.542], [1.103, 3.666, 21.298], [2.85, 8.956, 23.242], [6.354, 6.515, 23.301], [8.107, 2.411, 22.876], [6.354, 5.077, 21.777], [6.538, 6.002, 17.976], [4.605, 8.916, 21.29], [5.399, 4.47, 14.886], [3.42, 0.243, 12.899], [6.15, 0.942, 18.053], [5.818, 2.293, 16.441], [5.673, 7.043, 16.534], [9.643, 4.938, 19.56], [8.106, 7.663, 22.873], [7.818, 3.865, 13.449], [9.85, 3.703, 23.252], [7.18, 3.415, 15.446], [8.785, 0.499, 16.097], [1.101, 7.664, 22.875], [2.896, 4.625, 19.665], [9.851, 6.511, 23.303], [9.855, 10.325, 21.776], [9.854, 1.26, 23.303], [1.102, 6.192, 21.487], [4.56, 8.782, 19.165], [6.404, 4.83, 19.656], [6.003, 2.102, 13.952], [6.219, 8.89, 15.882], [2.854, 3.706, 23.253], [1.103, 2.41, 22.88], [7.531, 10.224, 14.794], [2.749, 2.73, 12.61], [3.233, 6.208, 15.607], [10.021, 7.766, 19.545], [5.085, 10.089, 14.766], [2.752, 1.606, 17.271], [4.836, 6.287, 14.742], [4.608, 2.724, 14.959], [3.238, 1.585, 15.441], [0.391, 3.575, 13.565], [9.342, 2.691, 13.288], [0.922, 5.502, 17.81], [1.575, 0.196, 17.51], [6.154, 7.642, 14.243], [7.452, 6.192, 12.36], [3.412, 10.472, 14.575], [6.158, 7.43, 12.377], [6.282, 0.415, 13.686], [8.334, 7.023, 17.797], [9.964, 6.41, 18.353]]}, "run_times": ["melt and quench of 2 cells with the learned potential PET-MAD, 64 runs (164 atoms): 2,758 to 4,999 s each on 4 vCPUs (AMD EPYC, Intel Xeon).", "r²SCAN relaxation, 128 runs (164 atoms): 114 to 558 s each on 16 vCPUs (AMD EPYC, Intel Xeon).", "HSE06 single point, 4 runs (164 atoms): 427 to 525 s each on 16 vCPUs (AMD EPYC)."]}